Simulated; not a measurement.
{"formula": "LiCm5S8", "space_group": "I-4", "property": "relaxed structure and formation energy", "method": {"name": "r²SCAN", "program": "dft", "known_error": "On compounds of Pa to Cm in our tests, with or without rVV10, it missed over 50 measured formation enthalpies by 0.07 to 0.08 eV per atom and 147 volumes by 2.2% on average."}, "notes": ["DFT took every step of the relaxation. No distortion of lower symmetry was looked for, except any that an order of spins or orbitals brings, so the crystal may be unstable against one.", "The values with spin–orbit coupling rest on a further run, with no atom moved and the spins started along c. All the others leave it out. With Pa to Cm we haven't tested the coupling's effect on the formation energy against measurement, and it can differ much between functionals and between programs.", "The hull is built from a list of measured and predicted phases of these elements, in the same method. Most of those were relaxed by a learned potential and then loosely by DFT, which in a few left the potential's cell as it was.", "In our tests the cohesive energies of Th to Cm missed by up to 1 eV per atom.", "The density takes Cm's mass number as 247.", "A label such as Cm1 counts that element's sites, in the structure's order.", "Our list of phases has no other structure of this formula, so none was compared.", "Nearly all the compounds of Cm from which the hull is built are copies of like elements' compounds, so a missing competing phase is likelier than usual.", "Curium has no stable isotope, so this crystal is radioactive.", "The gap in r²SCAN is typically 20 to 30% too narrow, by our tests.", "With spin–orbit coupling a gap in r²SCAN is usually too narrow, so it needn't be nearer the real one than the gap without.", "r²SCAN can choose the wrong magnetic order, or give one to a crystal that really has none."], "caution": "Some of these results are doubtful; see the notes after them.", "structure": {"cell": {"a": 8.429, "c": 8.514}, "sites": [["Li", "2a", 0, 0, 0], ["Cm", "2c", 0, 0.5, 0.25], ["Cm", "8g", 0.1314, 0.253, 0.6294], ["S", "8g", 0.0695, 0.3171, 0.9504], ["S", "8g", 0.0734, 0.1829, 0.3145]], "relaxed_in": "r²SCAN", "before_relaxation": {"source": "a guess, made by putting other elements into another crystal's structure, with its cell estimated from like compounds, by learned potentials and a fit to DFT's volumes", "space_group": "I-4", "cell": {"a": 8.401, "c": 8.492}, "sites": [["Li", "2a", 0, 0, 0], ["Cm", "2c", 0, 0.5, 0.25], ["Cm", "8g", 0.1299, 0.2527, 0.629], ["S", "8g", 0.0712, 0.319, 0.9518], ["S", "8g", 0.0747, 0.1811, 0.3122]]}}, "values": {"formation_energy_eV_per_atom": -2.173, "energy_above_hull_meV_per_atom": 15, "cohesive_energy_eV_per_atom": 5.32, "band_gap_eV": 1.84, "gap_is_direct": true, "least_direct_gap_eV": 1.84, "density_g_per_cm3": 8.23, "volume_Å3_per_atom": 21.6, "magnetic_order": "ferrimagnetic", "kind_of_order_is_decided_in_this_method": false, "net_moment_μB_per_formula_unit": 7.0, "formation_energy_with_spin_orbit_eV_per_atom": -2.151, "band_gap_with_spin_orbit_eV": 1.72, "dimensions_of_bonding": 3, "is_polar": false, "nearest_neighbours_Å": {"Li–S": 2.77, "Cm–S": 2.79}, "neighbours": {"Li": "8 S (4 at 2.77 and 4 at 3.15 Å)", "Cm1": "8 S (4 at 2.80 and 4 at 3.04 Å)", "Cm2": "8 S at 2.79 to 3.12 Å", "S1": "1 Li at 2.77 Å and 5 Cm at 2.79 to 3.12 Å", "S2": "5 Cm at 2.79 to 3.09 Å and 1 Li at 3.15 Å"}, "shortest_distances_of_other_pairs_Å": {"Li–Cm": 3.9, "Cm–Cm": 3.91}, "lowest_mixture_of_other_formulas": [{"formula": "Cm2S3", "space_group": "Pnma", "share_of_atoms": 0.714, "formation_energy_eV_per_atom": -2.266, "structure_is_by_analogy": true}, {"formula": "LiCmS2", "space_group": "R-3m", "share_of_atoms": 0.286, "formation_energy_eV_per_atom": -1.991, "structure_is_by_analogy": true}], "energy_above_that_mixture_meV_per_atom": 15}, "notes_on_the_results": {"notes": ["Through its 8 S, Li shares faces with 8 Cm, edges with 4 Cm, and corners with 8 Cm. Through its 8 S, Cm1 shares faces with 8 Cm, edges with 4 Li, and corners with 8 Cm. Through its 8 S, Cm2 shares faces with 2 Li and 6 Cm, edges with 4 Cm, and corners with 2 Li and 6 Cm.", "The formation energy is relative to bcc Li, antiferromagnetic distorted double hcp Cm and orthorhombic S₈.", "The relaxed crystal is itself among the listed phases, one built by analogy with a form of LiSm₅S₈.", "The magnetic order is undecided, since most of the net moment is that of Cm spins, alone or in chains or layers, on which the other spins' couplings largely cancel, and no order was obtained that differs only in that these alternate.", "In rougher runs, whose k-points may differ, another magnetic order lies only 1.7 meV per Cm above the one that is given, and has a gap in r²SCAN that is about 0.3 eV wider.", "The band gap is direct, at Γ. Both edges of the gap belong to the majority spin."]}, "run_times": {"relaxation_and_ground_state": ["r²SCAN single point, 9 runs (spin-polarised): from 34 s to 1.9 min (both of those: 14 atoms, 32 k-points, light settings) on 4 vCPUs (Intel Xeon), summing to 10 min.", "r²SCAN single point, 8 runs (spin-polarised): from 19 s (28 atoms, 16 k-points, light settings) to 4.6 min (28 atoms, 108 k-points) on 16 vCPUs (Intel Xeon), summing to 11 min.", "r²SCAN relaxation (14 atoms, 32 k-points, spin-polarised, 6 steps): 72 s on 16 vCPUs (Intel Xeon).", "r²SCAN single point with band energies, 2 runs (14 atoms, 6×6×6 k-mesh, spin-polarised): 2.2 min (bands at 5 k-points) and 4.4 min (bands at 76 k-points) on 16 vCPUs (Intel Xeon).", "r²SCAN single point with band energies (14 atoms, 3×3×3 k-mesh, bands at 11 k-points, spin-polarised): 2.5 min on 4 vCPUs (Intel Xeon).", "r²SCAN+SOC single point with band energies, 2 runs (14 atoms, 3×3×3 k-mesh): 2.5 min (bands at 11 k-points) and 12 min (with a search for the band edges over many further k-points) on 16 vCPUs (Intel Xeon).", "Together these used 9.7 vCPU-hours."]}}